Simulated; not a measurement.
{"material": "amorphous Al₅₉Si₂₄Li₁₇ oxide", "nominal_atomic_percent": {"Al": 24.08, "Li": 6.94, "O": 59.18, "Si": 9.8}, "how_its_cells_were_made": "The learned potential PET-MAD-S 1.6 cooled 6 melts of about 101 atoms (starting temperature 4000 to 4300 K) at 110 to 120 K/ps, with its pressure corrected to DFT's, to 45% of their starting temperature, and then to 300 K in a few ps. VASP, in r²SCAN+rVV10 without spin, then relaxed each glass's atoms and volume at 0 K. Springs kept the hot anions from pairing. So fast a quench leaves more disorder than a real glass has, and the composition may really crystallise or unmix.", "cell": "Number 2 of 6. One cell's values scatter about the glass's.", "atoms_in_the_cell": {"Al": 23, "Li": 7, "O": 58, "Si": 10}, "structure": {"method": "A learned potential's quench, last relaxed in r²SCAN+rVV10 by our DFT code.", "cubic_cell_side_angstrom": 10.486, "positions_angstrom": {"Al": [[9.47, 4.15, 5.58], [4.88, 5.14, 5.19], [9.3, 3.94, 2.53], [0.83, 8.0, 2.8], [2.39, 10.06, 4.48], [2.99, 10.16, 1.57], [7.49, 9.23, 4.82], [3.12, 7.26, 4.36], [8.81, 0.94, 1.64], [0.96, 2.2, 5.77], [10.01, 10.19, 4.36], [8.43, 1.77, 4.87], [10.19, 6.91, 6.97], [5.13, 9.81, 3.74], [2.18, 3.17, 9.82], [9.25, 2.98, 10.02], [5.58, 1.3, 1.14], [8.03, 0.07, 9.76], [5.81, 10.22, 7.11], [1.7, 4.77, 3.95], [6.23, 7.24, 3.42], [8.67, 1.0, 7.38], [7.66, 6.24, 6.16]], "Li": [[9.41, 8.6, 0.52], [3.22, 8.57, 7.02], [1.46, 5.22, 1.19], [0.49, 0.99, 9.75], [6.5, 9.04, 1.31], [3.92, 2.19, 5.05], [5.77, 4.23, 2.43]], "O": [[6.79, 9.21, 3.2], [2.62, 9.13, 0.21], [2.22, 10.0, 7.65], [7.25, 1.95, 6.31], [9.46, 5.93, 5.72], [5.76, 6.15, 6.51], [0.58, 8.55, 9.13], [4.55, 0.82, 7.58], [5.1, 8.63, 7.35], [2.78, 4.34, 8.7], [6.06, 10.08, 5.37], [8.42, 7.07, 7.71], [8.7, 3.37, 4.13], [2.55, 1.53, 9.27], [2.09, 6.54, 10.03], [9.6, 0.0, 0.4], [9.02, 0.87, 3.38], [0.44, 3.11, 9.81], [2.54, 8.56, 5.35], [8.59, 1.65, 9.08], [0.99, 6.07, 7.69], [5.9, 3.71, 8.15], [7.97, 4.02, 9.61], [5.26, 3.5, 5.64], [7.83, 8.79, 9.89], [1.79, 6.62, 3.35], [9.97, 8.67, 3.63], [6.14, 6.91, 8.97], [9.08, 2.64, 1.31], [7.37, 7.49, 4.94], [2.77, 3.74, 0.91], [8.69, 10.42, 5.55], [8.3, 6.42, 10.34], [0.49, 7.75, 1.11], [2.82, 3.4, 3.55], [0.96, 0.61, 4.84], [2.49, 1.33, 1.73], [8.02, 5.0, 2.07], [0.41, 4.56, 2.68], [3.85, 0.42, 4.26], [3.57, 6.74, 7.9], [7.34, 10.38, 7.99], [0.12, 8.55, 6.59], [0.77, 3.9, 5.27], [6.01, 4.86, 0.36], [7.2, 0.52, 0.95], [5.77, 5.56, 3.79], [4.61, 8.03, 3.73], [10.26, 0.3, 7.9], [4.77, 10.27, 1.77], [2.04, 9.35, 2.86], [6.56, 7.11, 1.67], [9.67, 2.26, 6.22], [2.42, 1.96, 6.62], [5.78, 2.29, 10.22], [3.22, 5.63, 5.06], [7.73, 4.43, 6.38], [4.86, 2.51, 2.22]], "Si": [[2.99, 1.01, 7.82], [2.33, 5.84, 8.54], [3.2, 2.73, 2.12], [5.14, 7.08, 7.71], [6.49, 3.37, 6.69], [6.4, 3.68, 9.72], [7.69, 7.36, 9.17], [0.67, 9.48, 7.77], [7.24, 5.83, 0.95], [1.52, 8.03, 10.37]]}}, "density": {"method": "The volume that VASP's r²SCAN+rVV10 gave after the learned potential's quench.", "known_error": "It was 4% from the measured density (root mean square) in 45 oxide glasses and dense films.", "g_per_cm3": 2.7}, "thermal_conductivity": {"method": "Calculated by the harmonic theory of Allen and Feldman, in r²SCAN+rVV10 without spin, by our plane-wave PAW DFT code. That relaxed the cell's atoms again at its volume, to 0.003 eV/Å, and found its force constants by perturbation theory, at 500 eV and Γ. They were interpolated to 4×4×4 wavevectors, with the long-ranged forces of the Born charges. A mode's diffusivity sums its couplings to the others by the heat flux, and we gave that sum's delta function a Gaussian's standard deviation of 1.5 meV, which is four spacings of the lower half of the modes. The modes have Bose–Einstein statistics, and the structure is frozen at every temperature. Anharmonicity, the long free paths of sound waves, any electrons' heat and a film's interfaces are left out.", "known_error": "It usually reads low, and it failed its check on films. For about 55 bulk oxide glasses at room temperature, it gave a median 0.8 of the measured value, and 0.65 to 1.1 for eight in ten. About a quarter of those were measured as diffusivities, which we multiplied by our own heat capacities. For 19 oxide and nitride films the median was 0.8 too, but that range was 0.5 to 1.6, and it predicted the changes between one laboratory's films no better than assuming none. In–Zn and In–Ga–Zn oxides read 0.45 to 0.75, and no oxide of Hf or Zr could be checked. Other temperatures are nearly unchecked, and the cold values can be much lower still, as Si₃N₄'s was at 100 K.", "cautions": ["Some of these results are doubtful; see the notes after them."], "at_300_k_w_per_m_k": 1.18, "along_x_y_and_z_at_300_k_w_per_m_k": [1.17, 1.24, 1.13], "by_temperature_w_per_m_k": {"100 K": 0.498, "150 K": 0.753, "200 K": 0.943, "250 K": 1.08, "300 K": 1.18, "400 K": 1.31, "500 K": 1.39, "600 K": 1.44}, "notes_on_the_results": {"cautions": ["In this cell, some interpolated modes away from Γ are imaginary, and are left out."]}}, "dielectric_response": {"method": "Perturbation theory in r²SCAN+rVV10 by our DFT code, on a shifted 2×2×2 mesh, with the ions' part from the harmonic modes at Γ. One soft mode can dominate that part in a cell.", "known_error": "These weren't themselves checked against measurements. In 356 oxide cells both constants were a median 2% above those of a method in VASP, whose static constant erred by about 25% against measured oxides. That one was 1.6 to 1.8 times too high for five of nine films with much La or Zr, and only 0.4 to 0.6 of the four highest measured constants, those of Nb₂O₅, SrTa₂O₆, LaLuO₃ and a bismuth borate.", "electronic_dielectric_constant": 2.55, "static_dielectric_constant": 6.97, "mean_born_charges_e": {"Al": 2.66, "Li": 1.07, "O": -1.73, "Si": 3.15}}, "run_times": ["r²SCAN+rVV10 relaxation, perturbation theory with a field and Allen–Feldman sums in our DFT code (98 atoms): 407 s on 16 vCPUs (AMD EPYC)."]}